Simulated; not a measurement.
{"material": "amorphous SiO₂/largely crystalline HfO₂ with an oxide layer of 75% Lu and 25% Ho", "family": "dipole layers between amorphous silica and largely crystalline hafnia", "design": {"dopant": "Ho", "codopant": "Lu", "share": 75}, "added_cations_1e14_per_cm2": {"Ho": 1.81, "Lu": 5.44}, "method": "Learned potentials made this structure. NEP89 quenched the two films, and PET-MAD relaxed them, and then, with every mass set to 25 u, melted the middle of the stack at 5000 K, held it at 3200 K for 4.5 ps, cooled it to 1400 K in 9 ps and then to 100 K, and relaxed it. r²SCAN in our DFT code at 500 eV (PAW, Γ point, dipole correction) then relaxed it for up to 12 steps, towards 0.12 eV/Å. Atoms tagged 0 stayed where the potentials put them, and those tagged 2 moved as one body. The undoped stacks' and crystalline oxides' values were calculated beforehand in our DFT code, with the same PAW files. A threshold shift is the vacuum step of a blank, which is the same stack with a layer of HfO₂, less this stack's. The learned potential is poor for open 4f shells, so it melted Y in place of Ho, and only the DFT relaxation tells the two apart. There Ho is trivalent, with its 4f electrons held in the core, so their levels are left out of the gap.", "check_against_measurements": "This method missed its check: for six elements, differences between mean shifts were 0.32 V off, where 0.25 was allowed and predicting no change gives 0.44. That supports a large change's direction, and not its size. The other quantities are unchecked. No measured shift was compared for Ho. No measured shift was compared for Lu.", "limits": "There is no silicon channel, gate metal or fixed charge, and the layer was put at the interface by hand. The potentials have no explicit long-range electrostatics. PET-MAD's energies favour large dipoles more than r²SCAN's do, so it probably exaggerates differences between layers. The slab's free faces can set its gap. The melt's height is fixed by an assumed volume for each oxide, which the added thickness mostly repeats.", "note": "This is one small glass. Its step scatters from glass to glass by 0.6 to 1.2 V, depending on the layer, so only the mean of many is a prediction. A state's shares are as our DFT code divides it among the atoms, and another division would give other shares.", "caution": "Some of these results are doubtful; see the notes after them.", "zero_of_the_shifts": "The blank only adds HfO₂ to HfO₂, which should shift nothing, yet its vacuum step lies 0.26 ± 0.05 V from that of the stack with no layer, for an unknown cause. So the zero of these shifts is unsure by about that much, and those from the blank were mostly more negative than the measured ones. This layer's mean shift is negative from the blank and positive from the stack with no layer, so the calculation doesn't show which way it moves a threshold.", "threshold_shift_of_all_cells_V": {"mean": -0.136, "standard_error": 0.077, "cells": 128, "mean_from_the_stack_with_no_layer": 0.129}, "r2SCAN": {"vacuum_step_hafnia_less_silica_eV": -2.434, "slab_gap_eV": 3.433, "highest_filled_state_shares": {"O": 0.94, "Si": 0.03, "Hf": 0.0, "Lu": 0.02, "Ho": 0.01}, "lowest_empty_state_shares": {"O": 0.39, "Si": 0.0, "Hf": 0.61, "Lu": 0.0, "Ho": 0.0}, "threshold_shift_V": 0.435, "largest_force_left_eV_per_angstrom": 0.731, "dopants": {"Ho": {"effective_coordination_number": 4.28, "oxygen_bond_angstrom": 2.213, "share_of_its_oxygens_on_Si": 0.67, "share_of_its_oxygens_on_Hf": 0.44}, "Lu": {"effective_coordination_number": 4.85, "oxygen_bond_angstrom": 2.196, "share_of_its_oxygens_on_Si": 0.46, "share_of_its_oxygens_on_Hf": 0.54}}, "Si_O_Si_bridges": 39, "oxygens_on_one_Si": 17, "O_O_bonds": 0}, "HSE06_on_that_structure": {"vacuum_step_hafnia_less_silica_eV": -2.625, "slab_gap_eV": 4.461}, "structure_from_the_learned_potentials": {"cell_angstrom": [10.5, 10.5, 29.0], "elements": "O O O O Si O O Si O O O Si O O Si O O Si O O O O O O O O O O Si O Si O Si O O Si O Si O O O O Si O Si O O Si O O Si Si Si O O Si O O O O O Si Si O Si Si O Si Si Si O O O O O O O O O O O Hf Hf O Hf Hf O O O O O O O O O O O O O Hf O Hf O Hf O O O Hf O O O O Hf O O O O O Hf O Hf O Hf Hf Hf Hf Hf Hf Hf Hf O O O Hf Hf O O Hf O O O Hf O Hf Lu Lu O Ho Lu O Lu Lu O O O O O Ho O O O O Lu O", "tags": "10111101010011110011001101001001100010001001010101010111000000010100100111211111222121211122212122222212121112221111221211211111212212222222111211111111111111111111", "positions_angstrom": [[0.946, 1.703, 9.994], [8.316, 8.392, 5.397], [4.837, 2.531, 12.532], [9.316, 4.334, 13.361], [9.828, 5.106, 14.818], [10.34, 7.504, 16.516], [6.318, 6.711, 5.219], [3.929, 1.236, 12.038], [1.421, 1.264, 5.472], [6.501, 2.0, 9.526], [6.534, 1.057, 5.897], [5.37, 5.598, 5.91], [1.625, 7.429, 10.741], [4.071, 5.361, 9.724], [7.389, 9.01, 11.105], [1.337, 3.968, 11.31], [9.181, 1.003, 5.539], [1.27, 0.757, 8.769], [6.314, 10.048, 10.461], [7.927, 2.472, 11.76], [0.269, 9.429, 5.673], [5.67, 9.144, 5.705], [6.726, 7.645, 11.605], [3.188, 7.672, 8.591], [2.613, 5.385, 7.513], [6.23, 5.128, 13.77], [7.86, 4.992, 8.075], [8.038, 2.604, 7.255], [6.866, 5.338, 15.283], [3.978, 0.631, 5.673], [2.709, 4.539, 6.129], [9.364, 5.873, 10.255], [2.083, 8.273, 9.548], [3.137, 3.019, 6.426], [5.168, 0.045, 7.971], [8.206, 8.943, 8.297], [1.46, 9.699, 9.335], [0.126, 0.5, 6.056], [1.202, 4.577, 5.537], [2.591, 0.856, 7.842], [4.428, 3.7, 15.674], [9.595, 8.329, 7.719], [6.825, 8.054, 5.98], [5.835, 6.354, 16.079], [2.78, 1.459, 6.342], [4.228, 0.968, 10.417], [8.992, 4.563, 5.735], [9.52, 8.67, 13.019], [10.44, 6.802, 5.745], [6.628, 4.406, 10.783], [10.389, 5.257, 6.218], [8.935, 2.66, 13.024], [3.793, 6.082, 8.354], [8.068, 2.109, 14.23], [8.916, 3.449, 9.623], [7.482, 3.074, 10.325], [3.939, 5.173, 5.242], [8.042, 10.459, 7.732], [7.034, 8.044, 7.609], [0.086, 0.824, 7.668], [4.993, 6.322, 7.311], [9.786, 8.22, 6.103], [7.77, 4.099, 6.725], [8.389, 8.768, 9.848], [9.235, 4.966, 8.944], [5.568, 0.643, 9.52], [6.305, 4.276, 6.067], [5.329, 0.082, 6.348], [1.094, 2.404, 11.482], [7.97, 1.132, 6.62], [10.423, 5.112, 7.852], [9.426, 7.136, 12.524], [4.306, 1.887, 18.01], [0.641, 8.908, 13.157], [5.845, 7.073, 23.727], [9.371, 7.122, 20.162], [1.864, 3.283, 19.193], [10.365, 2.07, 12.511], [2.06, 0.305, 19.145], [4.308, 0.119, 20.203], [8.608, 1.821, 21.965], [1.888, 8.818, 23.354], [4.474, 0.07, 22.254], [4.252, 3.622, 20.156], [9.721, 3.572, 22.254], [0.045, 7.093, 18.456], [5.886, 5.316, 21.771], [3.256, 5.528, 12.878], [9.172, 5.498, 18.239], [6.761, 7.11, 20.065], [8.287, 7.068, 23.78], [3.035, 0.069, 23.778], [3.358, 5.32, 21.966], [4.036, 5.296, 17.947], [0.594, 7.071, 23.726], [1.496, 9.972, 15.937], [5.845, 3.569, 23.729], [0.637, 8.818, 21.769], [3.035, 3.569, 23.781], [1.887, 5.319, 23.353], [8.286, 0.069, 23.778], [7.14, 8.818, 23.355], [4.607, 8.926, 18.061], [1.888, 1.817, 23.354], [6.434, 4.994, 18.639], [0.636, 5.32, 21.767], [9.343, 10.488, 20.198], [5.496, 6.858, 18.384], [3.927, 7.039, 19.962], [3.358, 1.82, 21.965], [8.61, 8.818, 21.965], [8.607, 5.32, 21.964], [8.353, 8.461, 16.411], [8.45, 9.606, 12.216], [8.932, 3.543, 20.051], [6.819, 2.134, 18.119], [8.286, 3.571, 23.781], [5.886, 1.811, 21.772], [0.999, 8.195, 15.007], [0.635, 1.81, 21.77], [7.988, 5.422, 19.811], [1.527, 8.415, 18.685], [7.138, 1.817, 23.356], [7.973, 8.8, 19.768], [3.222, 1.853, 19.667], [2.922, 5.082, 19.606], [3.226, 9.037, 19.547], [5.359, 3.62, 17.477], [4.472, 3.57, 22.258], [8.322, 1.618, 19.486], [3.035, 7.069, 23.779], [5.886, 8.817, 21.771], [9.33, 8.986, 18.167], [9.724, 0.07, 22.252], [7.138, 5.319, 23.356], [3.358, 8.819, 21.964], [0.595, 3.571, 23.723], [4.473, 7.071, 22.255], [5.845, 0.07, 23.727], [0.594, 0.07, 23.726], [9.166, 8.788, 14.609], [5.846, 0.338, 17.622], [9.781, 1.697, 18.14], [9.724, 7.07, 22.252], [10.482, 3.79, 18.043], [3.54, 10.012, 14.981], [5.094, 0.741, 15.721], [3.886, 5.724, 14.87], [0.49, 10.384, 17.899], [7.356, 10.114, 16.529], [7.829, 5.914, 11.863], [5.966, 2.418, 14.502], [6.948, 10.42, 19.339], [2.382, 1.686, 12.136], [0.575, 6.09, 14.353], [10.32, 4.134, 15.971], [8.402, 5.969, 15.214], [0.926, 5.909, 12.06], [2.992, 7.87, 15.017], [1.311, 5.616, 18.562], [4.095, 0.014, 13.064], [7.175, 7.795, 17.854], [4.526, 4.522, 11.559], [6.897, 3.896, 16.044]]}, "structure_after_r2SCAN": {"cell_angstrom": [10.5, 10.5, 29.0], "elements": "O O O O Si O O Si O O O Si O O Si O O Si O O O O O O O O O O Si O Si O Si O O Si O Si O O O O Si O Si O O Si O O Si Si Si O O Si O O O O O Si Si O Si Si O Si Si Si O O O O O O O O O O O Hf Hf O Hf Hf O O O O O O O O O O O O O Hf O Hf O Hf O O O Hf O O O O Hf O O O O O Hf O Hf O Hf Hf Hf Hf Hf Hf Hf Hf O O O Hf Hf O O Hf O O O Hf O Hf Lu Lu O Ho Lu O Lu Lu O O O O O Ho O O O O Lu O", "tags": "10111101010011110011001101001001100010001001010101010111000000010100100111211111222121211122212122222212121112221111221211211111212212222222111211111111111111111111", "positions_angstrom": [[0.918, 1.686, 9.986], [8.316, 8.392, 5.397], [4.866, 2.619, 12.377], [9.268, 4.446, 13.109], [9.717, 5.266, 14.542], [10.242, 7.72, 16.175], [6.318, 6.711, 5.219], [3.871, 1.386, 11.921], [1.421, 1.264, 5.472], [6.469, 2.042, 9.46], [6.534, 1.057, 5.897], [5.37, 5.598, 5.91], [1.747, 7.465, 10.753], [4.082, 5.427, 9.753], [7.242, 9.076, 11.048], [1.109, 4.053, 11.112], [9.181, 1.003, 5.539], [1.27, 0.757, 8.769], [6.178, 10.092, 10.409], [7.849, 2.476, 11.687], [0.269, 9.429, 5.673], [5.67, 9.144, 5.705], [6.597, 7.739, 11.636], [3.184, 7.681, 8.526], [2.613, 5.385, 7.513], [6.294, 5.113, 13.342], [7.86, 4.992, 8.075], [8.038, 2.604, 7.255], [6.72, 5.417, 14.904], [3.978, 0.631, 5.673], [2.709, 4.539, 6.129], [9.413, 5.896, 10.23], [2.111, 8.285, 9.509], [3.137, 3.019, 6.426], [5.168, 0.045, 7.971], [8.206, 8.943, 8.297], [1.466, 9.703, 9.33], [0.126, 0.5, 6.056], [1.202, 4.577, 5.537], [2.591, 0.856, 7.842], [4.335, 3.737, 15.405], [9.595, 8.329, 7.719], [6.825, 8.054, 5.98], [5.554, 6.342, 15.635], [2.78, 1.459, 6.342], [4.138, 1.071, 10.317], [8.992, 4.563, 5.735], [9.466, 8.913, 12.737], [10.44, 6.802, 5.745], [6.685, 4.489, 10.63], [10.389, 5.257, 6.218], [8.898, 2.739, 12.901], [3.793, 6.082, 8.354], [8.081, 2.23, 14.155], [8.937, 3.449, 9.601], [7.466, 3.108, 10.246], [3.939, 5.173, 5.242], [8.042, 10.459, 7.732], [7.034, 8.044, 7.609], [0.086, 0.824, 7.668], [4.993, 6.322, 7.311], [9.786, 8.22, 6.103], [7.77, 4.099, 6.725], [8.274, 8.716, 9.845], [9.235, 4.966, 8.944], [5.501, 0.714, 9.468], [6.305, 4.276, 6.067], [5.329, 0.082, 6.348], [1.021, 2.503, 11.402], [7.97, 1.132, 6.62], [10.423, 5.112, 7.852], [9.344, 7.366, 12.304], [4.202, 2.049, 17.682], [0.58, 9.17, 12.841], [6.022, 7.281, 23.309], [9.418, 7.304, 19.806], [1.837, 3.486, 18.909], [10.324, 2.115, 12.45], [2.03, 0.463, 18.937], [4.402, 0.313, 19.758], [8.784, 2.029, 21.547], [2.064, 9.026, 22.936], [4.65, 0.278, 21.836], [4.283, 3.826, 19.745], [9.898, 3.779, 21.836], [0.02, 7.27, 18.054], [6.062, 5.524, 21.353], [3.158, 5.505, 12.869], [9.12, 5.701, 17.875], [6.809, 7.381, 19.505], [8.464, 7.275, 23.362], [3.212, 0.277, 23.36], [3.535, 5.528, 21.548], [3.92, 5.47, 17.544], [0.771, 7.279, 23.308], [1.431, 10.123, 15.716], [6.022, 3.777, 23.311], [0.814, 9.025, 21.35], [3.212, 3.777, 23.363], [2.064, 5.527, 22.935], [8.463, 0.276, 23.36], [7.316, 9.026, 22.937], [4.514, 9.12, 17.66], [2.064, 2.025, 22.936], [6.366, 5.219, 18.278], [0.812, 5.528, 21.349], [9.485, 10.731, 19.811], [5.446, 7.034, 17.862], [3.966, 7.223, 19.587], [3.535, 2.028, 21.547], [8.786, 9.026, 21.546], [8.784, 5.528, 21.546], [8.322, 8.918, 16.117], [8.305, 9.821, 12.056], [8.963, 3.756, 19.672], [6.714, 2.362, 17.957], [8.463, 3.779, 23.363], [6.062, 2.019, 21.354], [0.891, 8.399, 14.678], [0.812, 2.018, 21.352], [7.95, 5.628, 19.425], [1.515, 8.572, 18.369], [7.315, 2.025, 22.938], [8.033, 9.021, 19.523], [3.174, 2.049, 19.352], [2.898, 5.288, 19.253], [3.212, 9.206, 19.201], [5.281, 3.788, 17.183], [4.649, 3.778, 21.84], [8.332, 1.832, 19.135], [3.212, 7.277, 23.361], [6.063, 9.025, 21.353], [9.292, 9.135, 17.916], [9.9, 0.278, 21.834], [7.315, 5.527, 22.938], [3.535, 9.027, 21.546], [0.772, 3.779, 23.305], [4.65, 7.279, 21.837], [6.022, 0.278, 23.309], [0.771, 0.277, 23.308], [9.16, 9.07, 14.332], [5.751, 0.542, 17.483], [9.766, 1.908, 17.785], [9.9, 7.278, 21.834], [10.452, 3.981, 17.725], [3.492, 10.08, 14.848], [5.085, 0.799, 15.553], [3.417, 5.729, 14.878], [0.45, 10.573, 17.665], [7.423, 10.574, 16.433], [7.772, 6.013, 11.782], [5.953, 2.421, 14.299], [7.016, 10.609, 19.105], [2.371, 1.943, 12.094], [0.469, 6.256, 14.09], [10.28, 4.309, 15.679], [8.261, 6.062, 14.863], [0.706, 5.974, 11.808], [2.846, 7.966, 14.83], [1.295, 5.792, 18.18], [4.044, 0.159, 12.946], [7.006, 7.924, 17.117], [4.648, 4.7, 11.637], [6.793, 4.019, 15.754]]}, "notes_on_the_results": {"known_limit": "Where our DFT code holds a lanthanide's 4f shell in the core, it uses pslibrary's PAW files with an added f projector. That projector was set by agreement with VASP, so a repeat in VASP isn't wholly independent. "}, "run_times": ["melt and quench of 2 cells with the learned potential PET-MAD, 64 runs (164 atoms): 2,231 to 6,120 s each on 4 vCPUs (AMD EPYC, Intel Xeon).", "r²SCAN relaxation in our DFT code, 128 runs (164 atoms): 119 to 1,340 s each on 16 vCPUs (AMD EPYC, Intel Xeon).", "HSE06 single point in our DFT code, 4 runs (164 atoms): 562 to 1,025 s each on 16 vCPUs (AMD EPYC, Intel Xeon)."]}